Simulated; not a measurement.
{"property": "hyperfine couplings of a paramagnetic defect, as ESR and ENDOR would see them", "host": "α-Al₂O₃", "formula": "Al2O3", "defect": "C on a site of O next to a vacancy of O", "symbol": "C_O–v_O", "charge": 1, "spin_S": "1/2", "method": "Every coupling is calculated by DFT, and not measured, in the plane-wave PAW program VASP 6.6.1 (a patched build), with the tensors as in Szász, Hornos, Marsman and Gali (Phys. Rev. B 88, 075202). Each is under its method's name: the screened hybrid HSE06; DD-PBE0, an unscreened hybrid with a share of 1/ε∞ = 0.322 of exact exchange (with ε∞ from r²SCAN in our DFT code); the meta-GGA r²SCAN; or the GGA PBEsol. With less exact exchange a trapped carrier tends to spread further. The cell has 190 sites, on r²SCAN's lattice from our DFT code, with the Γ point alone, a cutoff of 400 eV and the PAW files Al_GW, C and O. The starting structure and the spin came from an earlier search over sites, shapes and spins, in r²SCAN and HSE06 in our DFT code. HSE06 relaxed it at that spin, aiming at forces under 0.05 eV/Å. Each method was then made self-consistent at that one structure and spin, from HSE06's orbitals. The contact term includes VASP's perturbative term for the core's polarisation at C and O, which VASP finds with a GGA's potential in every method. It leaves out the frozen core's polarisation at Al. The calculation is scalar-relativistic, with no spin–orbit coupling, and so has no g shift and no orbital term. It has no vibrations either. Nuclear spins, moments and abundances are from EasySpin's table, after Stone (IAEA INDC(NDS)-0658 and 0650).", "lab_check": "For nuclei other than transition-metal guests' own, the method passed its check against 73 measured couplings of 45 centres: HSE06's median error in a coupling's size was 7%, with 65 within 30%. DD-PBE0's was 7%, r²SCAN's 10% and PBEsol's 19%. HSE06's median error in 16 measured quadrupole couplings' sizes was 8%, and 58 of 71 centres had the point group of their source's model. Signs weren't checked, and many of the measured values were read from abstracts or from others' tables. Another 8 measured centres have no finished calculation.", "known_error": "In tests in HSE06 on a few centres, the largest coupling of the atom with the most spin changed by up to 7% in a cell twice as large (5 centres, in SiC, AlN, Si₃N₄ and HfO₂), by up to 3% with a higher cutoff and finer grids (9 centres), and by under 1% when relaxed further (10). In the first two of those tests, weaker couplings changed by up to 11% and 6%. All of those were at the Γ point. For five more centres in smaller cells of InGaZnO₄, In₂O₃ and ZnO, three of them at a mean-value point, the higher cutoff and finer grids changed none by over 4%. In narrower gaps the spin reaches further, and the errors are larger: for Se⁺ in Si, in PBEsol, 512 sites on a mesh changed the nearest Si's coupling by about 20%, and a weaker one by over a factor of two. Each PAW file was tested on a few small radicals or free ions, against all-electron X2C in PySCF in the same functional, with the coupling's operator by our own code. Each isotope below has VASP's error in a for the worst test with s-like spin, and for the worst with pure p or d spin, whose a comes from polarisation alone, where there was such a test. Those errors are percentages of the all-electron HSE06 value, and a positive one lies on the side away from zero. With p or d spin, much of r²SCAN's and PBEsol's difference from HSE06 in a is this error in the core's treatment, so b and the atoms' spins compare the functionals more fairly. The field gradients weren't tested in that way. Quadrupole couplings of B, Zn, Ga, Ge and In may be somewhat off. Searching 61 defects again, with three times the random moves, found a lower state at 7 of their 183 stable charges (4%).", "definitions": "Couplings are for H = S·A·I, with the state's whole spin S, and include the sign of the isotope's magnetic moment. The isotropic part a is the contact term. The axial part b is half of the dipolar principal value of largest size, so an axial tensor has a + 2b along its axis and a − b across it. At g = 2, 28.0 MHz splits a line by 1 mT. Vzz is the electric field gradient's principal value of largest size, and η is |Vxx − Vyy|/|Vzz|. In the methods other than HSE06, b and Vzz are from the principal values whose axes lie nearest to HSE06's. An atom's spin is the net spin, in electrons, of all the space that is nearer to it than to any other atom, so a vacancy's is shared among its neighbours. The parts by angular momentum are those within its PAW sphere, which misses much of a diffuse orbital and can take in some of a neighbour's. Places are in Å from the defect's middle. They and the axes are in the Cartesian frame of the primitive cell below. A small v is a vacancy.", "notes": ["The quadrupole coupling of Al may be somewhat too small, through its PAW file."], "structure_in_HSE06": {"in_words": "One C lies on a 4-fold site of O, with 4 Al at 1.87 to 2.08 Å. A 4-fold site of O is empty, 2.44 Å from the C.", "atoms_as_element_x_y_z_spin": ["C -0.69 0.10 1.01 0.75", "Al -0.08 -1.56 0.40 0.01", "Al -0.10 1.61 -0.03 0.00", "Al -2.40 -0.02 1.99 0.03", "Al -0.08 1.41 2.51 0.04", "Al 2.57 0.02 -2.00 0.00", "Al -0.12 -1.50 -2.44 0.00", "O 0.69 -2.54 -1.03 0.00", "O -1.47 -1.41 -1.07 0.02", "O 1.59 -1.22 -3.10 0.00", "O 1.47 1.45 1.17 0.02"]}, "spin_on_all_atoms_by_element": {"HSE06": {"Al": 0.09, "C": 0.75, "O": 0.16}, "DD-PBE0": {"Al": 0.09, "C": 0.75, "O": 0.16}, "r²SCAN": {"Al": 0.08, "C": 0.75, "O": 0.17}, "PBEsol": {"Al": 0.09, "C": 0.71, "O": 0.19}}, "isotopes": {"¹³C": {"I": "1/2", "γ/2π_MHz/T": 10.708, "natural_abundance_percent": 1.07, "tests_on_radicals": {"with s-like spin": {"all_electron_a_in_HSE06_MHz": 288, "VASP's_error_percent": {"HSE06": 1, "r²SCAN": 9, "PBEsol": 5}}, "with pure p spin": {"all_electron_a_in_HSE06_MHz": 83.2, "VASP's_error_percent": {"HSE06": 5, "r²SCAN": 40, "PBEsol": 19}}, "VASP's_error_in_b_in_HSE06_percent": 3}}, "²⁷Al": {"I": "5/2", "γ/2π_MHz/T": 11.103, "Q_barn": 0.1466, "natural_abundance_percent": 100.0, "tests_on_radicals": {"with s-like spin": {"all_electron_a_in_HSE06_MHz": 640, "VASP's_error_percent": {"HSE06": -1, "r²SCAN": -5, "PBEsol": 0}}, "with pure p spin": {"all_electron_a_in_HSE06_MHz": -118, "VASP's_error_percent": {"HSE06": 4, "r²SCAN": 11, "PBEsol": -4}}, "VASP's_error_in_b_in_HSE06_percent": 0}}, "¹⁷O": {"I": "5/2", "γ/2π_MHz/T": -5.774, "Q_barn": -0.0256, "natural_abundance_percent": 0.038, "tests_on_radicals": {"with s-like spin": {"all_electron_a_in_HSE06_MHz": -275, "VASP's_error_percent": {"HSE06": 3, "r²SCAN": 15, "PBEsol": 6}}, "with pure p spin": {"all_electron_a_in_HSE06_MHz": -58.8, "VASP's_error_percent": {"HSE06": 5, "r²SCAN": 69, "PBEsol": 19}}, "VASP's_error_in_b_in_HSE06_percent": 2}}}, "about_the_shells": "No symmetry was imposed on the runs. The approximate point group has those of the crystal's operations that keep the nearby atoms within 0.07 Å (0.2 Å in a flexible network, if its bonds match), and the main spins and their couplings within 15%, in HSE06 or on a mesh if one was run. Spins and tensors are averaged over it, since the supercell and its k-point often have less symmetry than the defect. Where they split like nuclei by more than that, the group found is too low. A shell is the nuclei of one element that lie about as far from the defect's middle and whose principal values match within about 5% of the largest, by symmetry or by chance. Its values are their mean, and its place, neighbours and axis are those of one of them. Only the defect's own atoms, those with the most spin and the most strongly coupled are given, and none that lies nearly as close to the defect's image in the next cell. The values are for one frozen structure, whose spin can be gathered on fewer atoms than ESR finds. A real centre that hops or tunnels between like distortions shows their average, and one on another of the host's sites may differ.", "approximate_point_group": "C1", "shells": [{"nucleus": "¹³C", "count": 1, "role": "the defect's own and the one with the most spin in HSE06", "place_Å": "-0.69 0.10 1.01", "neighbours": "4 Al at 1.87 to 2.08 Å", "spin_on_each_atom": {"HSE06": 0.748, "DD-PBE0": 0.754, "r²SCAN": 0.754, "PBEsol": 0.713}, "spin_in_its_sphere_in_HSE06": {"s": 0.019, "p": 0.376}, "isotropic_a_MHz": {"HSE06": 40.2, "DD-PBE0": 42.1, "r²SCAN": 95.5, "PBEsol": 38.5}, "core's_part_of_a_in_HSE06_MHz": -75.7, "axial_b_MHz": {"HSE06": 65.5, "DD-PBE0": 65.7, "r²SCAN": 67.0, "PBEsol": 62.0}, "principal_values_in_HSE06_MHz": [171, -27.6, -23.1], "axis_of_b_in_HSE06": "0.78 -0.13 0.62"}, {"nucleus": "²⁷Al", "count": 1, "place_Å": "-0.08 1.41 2.51", "from_the_nearest_atom_with_the_most_spin_Å": 2.08, "neighbours": "5 O at 1.84 to 2.06 Å and 1 C at 2.08 Å", "spin_on_each_atom": {"HSE06": 0.044, "DD-PBE0": 0.044, "r²SCAN": 0.041, "PBEsol": 0.043}, "spin_in_its_sphere_in_HSE06": {"s": 0.009, "p": 0.015, "d": 0.008}, "isotropic_a_MHz": {"HSE06": 77.7, "DD-PBE0": 78.3, "r²SCAN": 72.8, "PBEsol": 77.1}, "axial_b_MHz": {"HSE06": 8.23, "DD-PBE0": 8.33, "r²SCAN": 7.92, "PBEsol": 7.74}, "principal_values_in_HSE06_MHz": [94.2, 69.5, 69.4], "axis_of_b_in_HSE06": "0.19 0.71 0.68", "quadrupole_coupling_eQVzz/h_MHz": {"HSE06": -6.18, "DD-PBE0": -6.23, "r²SCAN": -6.04, "PBEsol": -6.03}, "η_in_HSE06": 0.5}, {"nucleus": "²⁷Al", "count": 1, "place_Å": "-2.40 -0.02 1.99", "from_the_nearest_atom_with_the_most_spin_Å": 1.99, "neighbours": "5 O at 1.88 to 2.02 Å and 1 C at 1.99 Å", "spin_on_each_atom": {"HSE06": 0.032, "DD-PBE0": 0.032, "r²SCAN": 0.029, "PBEsol": 0.034}, "spin_in_its_sphere_in_HSE06": {"s": 0.004, "p": 0.008, "d": 0.006}, "isotropic_a_MHz": {"HSE06": 35.9, "DD-PBE0": 35.4, "r²SCAN": 32.6, "PBEsol": 40.5}, "axial_b_MHz": {"HSE06": 5.78, "DD-PBE0": 5.82, "r²SCAN": 5.58, "PBEsol": 5.64}, "principal_values_in_HSE06_MHz": [47.5, 30.3, 30.0], "axis_of_b_in_HSE06": "-0.61 -0.11 0.78", "quadrupole_coupling_eQVzz/h_MHz": {"HSE06": -6.88, "DD-PBE0": -7.0, "r²SCAN": -6.67, "PBEsol": -6.44}, "η_in_HSE06": 0.36}, {"nucleus": "¹⁷O", "count": 1, "place_Å": "-1.69 1.54 -1.01", "from_the_nearest_atom_with_the_most_spin_Å": 2.67, "neighbours": "4 Al at 1.86 to 1.99 Å", "spin_on_each_atom": {"HSE06": 0.035, "DD-PBE0": 0.034, "r²SCAN": 0.036, "PBEsol": 0.039}, "spin_in_its_sphere_in_HSE06": {"s": 0.003, "p": 0.024}, "isotropic_a_MHz": {"HSE06": -25.5, "DD-PBE0": -26.1, "r²SCAN": -26.9, "PBEsol": -22.8}, "core's_part_of_a_in_HSE06_MHz": 3.75, "axial_b_MHz": {"HSE06": -5.34, "DD-PBE0": -5.24, "r²SCAN": -5.72, "PBEsol": -5.91}, "principal_values_in_HSE06_MHz": [-36.1, -20.2, -20.0], "axis_of_b_in_HSE06": "0.31 -0.63 0.71", "quadrupole_coupling_eQVzz/h_MHz": {"HSE06": 2.19, "DD-PBE0": 2.2, "r²SCAN": 2.09, "PBEsol": 2.03}, "η_in_HSE06": 0.77}, {"nucleus": "²⁷Al", "count": 1, "place_Å": "-0.08 -1.56 0.40", "from_the_nearest_atom_with_the_most_spin_Å": 1.87, "neighbours": "4 O at 1.77 to 2.03 Å and 1 C at 1.87 Å", "spin_on_each_atom": {"HSE06": 0.005, "DD-PBE0": 0.005, "r²SCAN": 0.002, "PBEsol": 0.006}, "spin_in_its_sphere_in_HSE06": {"s": -0.003, "p": -0.001, "d": 0.005}, "isotropic_a_MHz": {"HSE06": -30.8, "DD-PBE0": -31.8, "r²SCAN": -36.6, "PBEsol": -28.4}, "axial_b_MHz": {"HSE06": 2.86, "DD-PBE0": 2.91, "r²SCAN": 2.67, "PBEsol": 2.61}, "principal_values_in_HSE06_MHz": [-34.3, -33.1, -25.1], "axis_of_b_in_HSE06": "0.08 0.68 0.73", "quadrupole_coupling_eQVzz/h_MHz": {"HSE06": -16.8, "DD-PBE0": -17.0, "r²SCAN": -16.4, "PBEsol": -16.1}, "η_in_HSE06": 0.46}, {"nucleus": "¹⁷O", "count": 1, "place_Å": "0.87 0.01 3.31", "from_the_nearest_atom_with_the_most_spin_Å": 2.79, "neighbours": "4 Al at 1.86 to 1.98 Å", "spin_on_each_atom": {"HSE06": 0.035, "DD-PBE0": 0.034, "r²SCAN": 0.036, "PBEsol": 0.039}, "spin_in_its_sphere_in_HSE06": {"s": 0.003, "p": 0.023}, "isotropic_a_MHz": {"HSE06": -23.1, "DD-PBE0": -23.7, "r²SCAN": -24.8, "PBEsol": -20.9}, "core's_part_of_a_in_HSE06_MHz": 3.68, "axial_b_MHz": {"HSE06": -5.13, "DD-PBE0": -5.05, "r²SCAN": -5.49, "PBEsol": -5.64}, "principal_values_in_HSE06_MHz": [-33.4, -18.0, -18.0], "axis_of_b_in_HSE06": "0.59 0.01 0.81", "quadrupole_coupling_eQVzz/h_MHz": {"HSE06": 2.31, "DD-PBE0": 2.31, "r²SCAN": 2.2, "PBEsol": 2.16}, "η_in_HSE06": 0.54}, {"nucleus": "¹⁷O", "count": 1, "place_Å": "1.47 1.45 1.17", "from_the_nearest_atom_with_the_most_spin_Å": 2.55, "neighbours": "4 Al at 1.81 to 2.06 Å", "spin_on_each_atom": {"HSE06": 0.023, "DD-PBE0": 0.022, "r²SCAN": 0.024, "PBEsol": 0.028}, "spin_in_its_sphere_in_HSE06": {"s": 0.002, "p": 0.017}, "isotropic_a_MHz": {"HSE06": -15.9, "DD-PBE0": -16.1, "r²SCAN": -16.8, "PBEsol": -14.6}, "core's_part_of_a_in_HSE06_MHz": 2.67, "axial_b_MHz": {"HSE06": -4.28, "DD-PBE0": -4.18, "r²SCAN": -4.6, "PBEsol": -4.83}, "principal_values_in_HSE06_MHz": [-24.5, -11.9, -11.3], "axis_of_b_in_HSE06": "0.83 0.52 -0.20", "quadrupole_coupling_eQVzz/h_MHz": {"HSE06": 2.42, "DD-PBE0": 2.43, "r²SCAN": 2.3, "PBEsol": 2.3}, "η_in_HSE06": 0.6}, {"nucleus": "¹⁷O", "count": 1, "place_Å": "1.63 -1.49 1.13", "from_the_nearest_atom_with_the_most_spin_Å": 2.82, "neighbours": "4 Al at 1.87 to 1.98 Å", "spin_on_each_atom": {"HSE06": 0.017, "DD-PBE0": 0.016, "r²SCAN": 0.018, "PBEsol": 0.019}, "spin_in_its_sphere_in_HSE06": {"s": 0.001, "p": 0.012}, "isotropic_a_MHz": {"HSE06": -9.68, "DD-PBE0": -9.94, "r²SCAN": -10.4, "PBEsol": -8.11}, "core's_part_of_a_in_HSE06_MHz": 1.97, "axial_b_MHz": {"HSE06": -2.95, "DD-PBE0": -2.89, "r²SCAN": -3.23, "PBEsol": -3.24}, "principal_values_in_HSE06_MHz": [-15.6, -6.84, -6.62], "axis_of_b_in_HSE06": "0.85 -0.51 -0.10", "quadrupole_coupling_eQVzz/h_MHz": {"HSE06": 1.89, "DD-PBE0": 1.89, "r²SCAN": 1.8, "PBEsol": 1.76}, "η_in_HSE06": 0.86}], "agreement_between_methods": {"about": "Each is against HSE06. The overlap is 1 − Σ|s − s′|/Σ(|s| + |s′|) over all atoms, and is 1 where their spins are the same. The counts and the mean are over the shells above that have a principal value of 5 MHz or more in HSE06, and the mean is of the changes' sizes, in the principal value whose axis lies nearest to that of HSE06's largest.", "DD-PBE0": {"overlap_of_the_atoms'_spins": 0.99, "shells_with_the_same_sign_of_a": "8 of 8", "same_strongest_shell": true, "mean_change_in_the_largest_principal_value_percent": 1}, "r²SCAN": {"overlap_of_the_atoms'_spins": 0.99, "shells_with_the_same_sign_of_a": "8 of 8", "same_strongest_shell": true, "mean_change_in_the_largest_principal_value_percent": 12}, "PBEsol": {"overlap_of_the_atoms'_spins": 0.96, "shells_with_the_same_sign_of_a": "8 of 8", "same_strongest_shell": true, "mean_change_in_the_largest_principal_value_percent": 5}}, "host_crystal": {"space_group": "R-3c", "primitive_cell_Å": ["-4.7596 0.0000 0.0000", "2.3798 -4.1219 0.0000", "-2.3798 1.3740 4.3321"], "supercell_matrix": [[-2, -3, -1], [0, 2, -1], [3, 0, -1]], "nearest_image_Å": 12.7}, "run_times": ["a rough start in PBEsol or PBEsol+U, an HSE06 relaxation, and the couplings in HSE06 and then in the three other methods, in VASP (189 atoms): 2,255 s on 16 vCPUs (AMD EPYC)."]}